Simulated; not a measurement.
{"formula": "BaS2", "space_group": "C2/c", "property": "shifts of the vibrations at Γ with pressure", "method": {"name": "harmonic modes at Γ, from force constants by displacements in r²SCAN+rVV10, in cells with 2% less and more volume, with the shape and atoms relaxed", "program": "The DFT code, with our own scripts for the modes and their slopes", "known_error": "In our tests on 14 insulators without moments, half of 62 measured slopes, all under 10 cm⁻¹ per GPa, were met within 0.4, and nine in ten within 1.1."}, "notes": ["A Grüneisen parameter is −d ln ν/d ln V, and a slope is that times the frequency over the bulk modulus, both at zero pressure and 0 K.", "In our tests, two codes' Grüneisen parameters differed by up to 0.15 for lines above 170 cm⁻¹, and mostly by up to 0.4 for those from 90 to 150, and none under 90 was compared. For a line near 90 cm⁻¹ that pressure softens fast, they were −5.9 and −4.4.", "Polar modes are taken at their transverse frequencies.", "The cell's angles change too, so the axes' changes needn't add up to the volume's.", "The remaining notes are on the crystal's structure and ground state.", "The gap in r²SCAN+rVV10 is typically 20 to 30% too narrow, by our tests."], "caution": "The crystal's structure or ground state is in some doubt; see the notes after the results.", "structure": {"cell": {"a": 9.302, "b": 4.739, "c": 9.03, "beta": 118.32}, "sites": [["Ba", "4e", 0, 0.1437, 0.25], ["S", "8f", 0.1612, 0.353, 0.0221]], "relaxed_in": "r²SCAN+rVV10", "starting_structure": "a measured one from the Crystallography Open Database"}, "values": {"highest_mode_slope_cm-1_per_GPa": 2.8, "highest_mode_gruneisen_parameter": 0.24, "least_gruneisen_parameter_of_modes_from_50_cm-1": 0.23, "modes": [{"frequency_cm-1": 69, "symmetry": "Bg", "allowed_in": "Raman", "gruneisen_parameter": 1.1, "slope_cm-1_per_GPa": 1.9, "kinetic_energy_and_motion": "Ba 91%"}, {"frequency_cm-1": 83, "symmetry": "Ag", "allowed_in": "Raman", "gruneisen_parameter": 1.7, "slope_cm-1_per_GPa": 3.5, "kinetic_energy_and_motion": "Ba 99%"}, {"frequency_cm-1": 86, "symmetry": "Au", "allowed_in": "infrared", "gruneisen_parameter": 1.5, "slope_cm-1_per_GPa": 3.3, "kinetic_energy_and_motion": "S 90%; shifts S₂ groups"}, {"frequency_cm-1": 109, "symmetry": "Bu", "allowed_in": "infrared", "gruneisen_parameter": 1.5, "slope_cm-1_per_GPa": 4.1, "kinetic_energy_and_motion": "S 86%; shifts S₂ groups"}, {"frequency_cm-1": 133, "symmetry": "Bg", "allowed_in": "Raman", "gruneisen_parameter": 1.1, "slope_cm-1_per_GPa": 3.8, "kinetic_energy_and_motion": "Ba 95%"}, {"frequency_cm-1": 153, "symmetry": "Bu", "allowed_in": "infrared", "gruneisen_parameter": 2.4, "slope_cm-1_per_GPa": 9.2, "kinetic_energy_and_motion": "S 73%, Ba 27%; shifts S₂ groups"}, {"frequency_cm-1": 165, "symmetry": "Bu", "allowed_in": "infrared", "gruneisen_parameter": 2.1, "slope_cm-1_per_GPa": 8.8, "kinetic_energy_and_motion": "S 77%, Ba 23%; shifts S₂ groups"}, {"frequency_cm-1": 166, "symmetry": "Au", "allowed_in": "infrared", "gruneisen_parameter": 2.2, "slope_cm-1_per_GPa": 9.2, "kinetic_energy_and_motion": "S 80%, Ba 20%; shifts S₂ groups"}, {"frequency_cm-1": 168, "symmetry": "Bg", "allowed_in": "Raman", "gruneisen_parameter": 1.8, "slope_cm-1_per_GPa": 7.5, "kinetic_energy_and_motion": "S 96%; turns S₂ groups"}, {"frequency_cm-1": 174, "symmetry": "Ag", "allowed_in": "Raman", "gruneisen_parameter": 1.27, "slope_cm-1_per_GPa": 5.5, "kinetic_energy_and_motion": "S 100%; turns S₂ groups"}, {"frequency_cm-1": 180, "symmetry": "Bg", "allowed_in": "Raman", "gruneisen_parameter": 1.71, "slope_cm-1_per_GPa": 7.7, "kinetic_energy_and_motion": "S 91%; turns S₂ groups"}, {"frequency_cm-1": 182, "symmetry": "Au", "allowed_in": "infrared", "gruneisen_parameter": 1.32, "slope_cm-1_per_GPa": 6.0, "kinetic_energy_and_motion": "S 98%; shifts S₂ groups"}, {"frequency_cm-1": 188, "symmetry": "Ag", "allowed_in": "Raman", "gruneisen_parameter": 1.71, "slope_cm-1_per_GPa": 8.1, "kinetic_energy_and_motion": "S 100%; turns S₂ groups"}, {"frequency_cm-1": 470, "symmetry": "Bg", "allowed_in": "Raman", "gruneisen_parameter": 0.23, "slope_cm-1_per_GPa": 2.7, "kinetic_energy_and_motion": "S 100%; stretches S–S"}, {"frequency_cm-1": 471, "symmetry": "Ag", "allowed_in": "Raman", "gruneisen_parameter": 0.24, "slope_cm-1_per_GPa": 2.8, "kinetic_energy_and_motion": "S 100%; stretches S–S"}], "bulk_modulus_GPa": 40, "percent_change_of_axes_for_1_percent_of_volume": {"a": 0.28, "b": 0.45, "c": 0.26}}, "ground_state": {"method": "r²SCAN+rVV10", "program": "dft", "energy_above_hull_meV_per_atom": 6, "magnetic_order": "none"}, "notes_on_the_results": {"notes": ["A separate calculation of its harmonic spectrum, by frozen waves, found no imaginary mode at its own wavevectors.", "The remaining notes are on the crystal's structure and ground state.", "Learned potentials relaxed some other structures of this formula and put them higher, and DFT didn't calculate them, so one may still be lower."]}, "run_times": {"this_property": ["r²SCAN+rVV10 relaxation in a fixed cell, 9 runs (6 atoms, 240 k-points): from 5 s (1 step) to 10 s (4 steps) on 16 vCPUs, summing to 60 s.", "r²SCAN+rVV10 finite-difference Γ-point phonons with their ground state, 3 runs (6 atoms, 98 k-points): 22 to 24 s each on 16 vCPUs (AMD EPYC), summing to 68 s.", "Together these used 34 vCPU-minutes."]}}